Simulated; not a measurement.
{"formula": "TbCoSi2", "space_group": "Cmcm", "property": "electron–phonon coupling and superconductivity", "method": {"name": "Harmonic phonons and their coupling to the electrons by linear response in r²SCAN, without spin–orbit coupling, and then the isotropic Eliashberg equations, with an assumed μ* of 0.13, the conventional value (arXiv:cond-mat/9604124), which we take at the phonons' root mean square energy", "program": "our DFT code", "known_error": "In our tests on 39 superconductors it gave 0.3 to 5.5 times the measured transition temperature, and typically 1.3 times, on 20 its λ was typically 1.5 times the value inferred from experiment, and a few metals that hardly superconduct, or don't, got transitions of up to 12 K, but no crystal in those tests has 4f moments."}, "notes": ["The mesh of phonons stands for a supercell 12 Å wide. The electrons' smearing of 0.4 eV, with which the phonons were calculated, can hide a weak charge-density wave. For the sums over the Fermi surface, the phonons and their coupling were interpolated onto a much denser mesh.", "The 4f moments of Tb, which would break the pairs and could remove any transition, are left out.", "Our own script gets the gap at 0 K, which is Δ and not 2Δ, from the isotropic transition by Mitrović's fit, the coherence length from that gap, and the penetration depth from λ and the plasma energy, as means over directions for a crystal without defects.", "The remaining notes are on the crystal's structure and ground state.", "Tb is calculated as trivalent, with its 4f electrons held in the core, so their moment and levels are left out. Its PAW file is pslibrary's, regenerated with an added f projector that was set by agreement with VASP."], "values": {"electron_phonon_coupling_lambda": 0.48, "lambda_by_the_element_that_moves": {"Tb": 0.16, "Co": 0.15, "Si": 0.18}, "three_lowest_branches_share_of_lambda_percent": 26, "most_strongly_coupled_share_of_the_zone_that_gives_half_of_lambda_percent": 43, "superconducting_temperature_without_4f_moments_K": 1.1, "superconducting_temperature_at_other_mu_star_without_4f_moments_K": {"0.10": 2.0, "0.16": 0.55}, "superconducting_temperature_anisotropic_without_4f_moments_K": 1.2, "superconducting_temperature_by_mcmillans_formula_without_4f_moments_K": 1.3, "superconducting_temperature_by_allen_and_dynes_formula_without_4f_moments_K": 1.3, "superconducting_gap_without_4f_moments_meV": 0.17, "gap_spread_without_4f_moments_percent": 54, "london_penetration_depth_without_4f_moments_nm": 51, "coherence_length_without_4f_moments_nm": 470, "sommerfeld_coefficient_with_phonon_enhancement_mJ_per_K2_per_mol_of_formula_units": 5.9, "states_of_both_spins_at_fermi_level_per_eV_per_atom": 0.42, "plasma_energy_eV": 4.7, "root_mean_square_fermi_speed_1e6_m_per_s": 0.57, "coupling_weighted_logarithmic_mean_phonon_energy_meV": 18, "coupling_weighted_root_mean_square_phonon_energy_meV": 24, "lambda_times_mean_square_phonon_energy_meV2": 280, "phonon_energy_below_which_half_of_lambda_lies_meV": 16, "highest_phonon_energy_meV": 53}, "structure": {"cell": {"a": 4.027, "b": 16.182, "c": 3.963}, "sites": [["Tb", "4c", 0, 0.1086, 0.25], ["Co", "4c", 0, 0.3204, 0.25], ["Si", "4c", 0, 0.4568, 0.25], ["Si", "4c", 0, 0.7501, 0.25]], "relaxed_in": "r²SCAN", "starting_structure": "a measured one from the Crystallography Open Database"}, "ground_state": {"method": "r²SCAN", "program": "our DFT code", "energy_above_hull_meV_per_atom": 0, "magnetic_order_without_4f_moments": "none"}, "notes_on_the_results": {"notes": ["The anisotropic transition temperature is from equations that let the gap vary over the Fermi surface, and follow the density of states away from the Fermi level. At a quarter of that temperature, the middle 90% of the states at the Fermi level have gaps of 0.13 to 0.22 meV, a spread of 54% of their mean.", "With an eighth of the points on the mesh for the Fermi surface, λ comes out within 1%, and the transition within 0.1 K. The full mesh's density of states is within 3% of the converged one. The phonons' own mesh wasn't refined. The phonons were calculated directly at none of the wavevectors that would double the primitive cell, so an instability there could be missed."]}, "run_times": {"this_property": ["Our DFT code, r²SCAN single point, 2 runs (8 atoms): 7 s (64 k-points) and 35 s (672 k-points) on 4 vCPUs (Intel Xeon).", "Our DFT code, r²SCAN relaxation (8 atoms, 270 k-points, 3 steps): 4 s on 16 vCPUs (AMD EPYC).", "Our DFT code, r²SCAN DFPT electron–phonon coupling with its ground state, Boltzmann resistivity and Eliashberg equations (8 atoms, 405 k-points, 15-point q-mesh, 7,680-point fine k- and q-mesh): 35 min on 60 vCPUs (Intel Xeon).", "Together these used 35 vCPU-hours."]}}